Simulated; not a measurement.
{"formula": "C18H8N4Se2Te2", "space_group": "P-1", "property": "plasma frequency and Fermi velocity", "method": {"name": "r²SCAN+rVV10", "program": "The DFT code and BoltzTraP2 26.3.1", "known_error": "In our tests on 28 metals, its plasma frequencies missed the measured ones by 13% in the median and were mostly too high, most of all in the magnets Fe and FeSn, at 1.7 and 2.6 times the measured."}, "notes": ["The sums over the Fermi surface are at 300 K, without spin–orbit coupling. The plasma frequency is Drude's, unscreened. All electrons are taken to have one mean free path λ, which isn't calculated. Correlations that make electrons heavier are left out."], "caution": "Some of these results are doubtful; see the notes after them.", "values": {"plasma_frequency_eV": 0.64, "rms_fermi_velocity_1e5_m_per_s": 2.32, "resistivity_times_mean_free_path_1e-16_ohm_m2": 300, "lowest_plasma_frequency_eV": 0.19, "highest_plasma_frequency_eV": 1.05, "resistivity_times_mean_free_path_along_best_axis_1e-16_ohm_m2": 119, "resistivity_times_mean_free_path_along_worst_axis_1e-16_ohm_m2": null}, "structure": {"cell": {"a": 3.827, "b": 7.347, "c": 16.066, "alpha": 86.84, "beta": 82.82, "gamma": 81.11}, "sites": [["C", "2i", 0.05, 0.0007, 0.0394], ["C", "2i", 0.0602, 0.6837, 0.4892], ["C", "2i", 0.0879, 0.3928, 0.5709], ["C", "2i", 0.1529, 0.5787, 0.5623], ["C", "2i", 0.1772, 0.1207, 0.1922], ["C", "2i", 0.2466, 0.9383, 0.2061], ["C", "2i", 0.3113, 0.6559, 0.6245], ["C", "2i", 0.3913, 0.8372, 0.6185], ["C", "2i", 0.4088, 0.555, 0.6969], ["H", "2i", 0.1084, 0.8254, 0.4808], ["H", "2i", 0.1606, 0.3092, 0.6255], ["H", "2i", 0.1985, 0.2194, 0.2383], ["H", "2i", 0.326, 0.878, 0.2651], ["N", "2i", 0.4683, 0.9844, 0.6167], ["N", "2i", 0.4936, 0.4779, 0.7581], ["Te", "2i", 0.2136, 0.7649, 0.112], ["Se", "2i", 0.0463, 0.2264, 0.0902]], "relaxed_in": "r²SCAN+rVV10", "starting_structure": "a measured one from the Crystallography Open Database"}, "ground_state": {"method": "r²SCAN+rVV10", "program": "dft", "energy_above_hull_meV_per_atom": 453, "magnetic_order": "none"}, "notes_on_the_results": {"notes": ["The plasma frequency is 1.05 eV at 2° from a, 0.31 at 12° from the normal to the ab plane and 0.19 at 14° from the normal to the ac plane, with a root mean square of 0.64. On their own k-mesh, these sums have 0.039 states per eV and atom at the Fermi level.", "The resistivity times λ is 119 × 10⁻¹⁶ Ω m² at 2° from a, 863 at 13° from the normal to the ab plane and 2300 at 15° from the normal to the ac plane, with a harmonic mean of 300. A product of over 999 isn't given as a value, since it is only rough, and the k-mesh's noise can make it far too low.", "A plasma frequency under 0.2 eV may be mostly the k-mesh's noise.", "A check of the slopes at some points suggests that the interpolation makes the plasma frequency about 3% too low.", "Its free electrons move almost only along one direction. Such a metal often opens a gap by a Peierls distortion, which needs a larger cell or less symmetry than the relaxation allows.", "In this method it has few carriers, whose number rests on a slight overlap of the bands, so these figures are only rough.", "The remaining notes are on the crystal's structure and ground state.", "The ground state's bands, in r²SCAN+rVV10, touch or overlap only slightly, and that functional can close a real gap."]}, "run_times": {"this_property": ["r²SCAN+rVV10 single point with band energies, 24 runs (34 atoms, 100 k-points): from 26 s (bands at 320 k-points) to 4.0 min (bands at 1,591 k-points) on 16 vCPUs, summing to 51 min.", "BoltzTraP2, band interpolation and Boltzmann transport, 4 runs (34 atoms, 2 bands): from 2 s (100 irreducible k-points) to 14 s (1,906 irreducible k-points) on 4 vCPUs (AMD EPYC), summing to 21 s.", "BoltzTraP2, band interpolation and Boltzmann transport, 2 runs (34 atoms, 2 bands): 81 s (5,618 irreducible k-points) and 15 min (15,914 irreducible k-points) on 32 vCPUs.", "Together these used 22 vCPU-hours."]}}